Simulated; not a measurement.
{"formula": "C21H24O8S2", "space_group": "P1", "property": "effective masses", "method": {"name": "r²SCAN+rVV10 without spin–orbit coupling or phonons, as the bare bands' conductivity masses, averaged over each edge's carriers at 300 K", "program": "The DFT code and BoltzTraP2 26.3.1"}, "notes": ["A carrier's mass is the harmonic mean over directions.", "The distance to the next band is the least at one k-point, among the states within 0.1 eV of the edge.", "A density-of-states mass gives the effective density of states at 300 K, and can lie under the conductivity mass where a band isn't parabolic.", "Values are capped at 50 mₑ. A heavier mass is only rough, and the interpolation's noise can make it far too light.", "Coordinates of k are in the reciprocal axes of the conventional cell.", "The remaining notes are on the crystal's structure and ground state.", "In a crystal of molecules, the gap in r²SCAN+rVV10 was typically 35 to 45% narrower than by G₀W₀ in our tests."], "caution": "Some of these results are doubtful; see the notes after them.", "structure": {"cell": {"a": 5.251, "b": 8.024, "c": 13.266, "alpha": 94.18, "beta": 98.13, "gamma": 107.5}, "sites": [["C", "1a", 0, 0, 0], ["C", "1a", -0.0202, 0.1678, 0.3019], ["C", "1a", 0.0129, 0.0446, 0.2221], ["C", "1a", 0.0606, 0.6185, 0.2273], ["C", "1a", 0.0775, 0.187, 0.7977], ["C", "1a", 0.1656, 0.3571, 0.849], ["C", "1a", 0.1355, 0.5169, 0.5068], ["C", "1a", 0.1975, 0.6972, 0.5326], ["C", "1a", 0.2975, 0.4568, 0.448], ["C", "1a", 0.4164, 0.8136, 0.4998], ["C", "1a", 0.5156, 0.572, 0.4142], ["C", "1a", 0.5753, 0.7516, 0.4408], ["C", "1a", 0.6157, 0.4683, 0.1093], ["C", "1a", 0.6538, 0.5484, 0.7115], ["C", "1a", 0.7199, 0.2511, 0.6916], ["C", "1a", 0.7678, 0.9148, 0.1548], ["C", "1a", 0.803, 0.4227, 0.7423], ["C", "1a", 0.8196, 0.8575, 0.049], ["C", "1a", 0.8339, 0.6405, 0.1517], ["C", "1a", 0.8548, 0.1326, 0.7186], ["C", "1a", 1.0276, 0.474, 0.8212], ["H", "1a", -0.0309, 0.4235, 0.533], ["H", "1a", 0.0939, 0.6068, 0.8607], ["H", "1a", 0.0796, 0.7483, 0.5799], ["H", "1a", 0.163, 0.5384, 0.1901], ["H", "1a", 0.1942, 0.0049, 0.2345], ["H", "1a", 0.2019, 0.0546, 0.0465], ["H", "1a", 0.2091, 0.7454, 0.2581], ["H", "1a", 0.343, 0.3964, 0.9085], ["H", "1a", 0.4623, 0.9539, 0.5197], ["H", "1a", 0.449, 0.4936, 0.0607], ["H", "1a", 0.4371, 0.4803, 0.6894], ["H", "1a", 0.5344, 0.4007, 0.1719], ["H", "1a", 0.6366, 0.5208, 0.3685], ["H", "1a", 0.6861, 0.6542, 0.7729], ["H", "1a", 0.5425, 0.2093, 0.6315], ["H", "1a", 0.5941, 0.9643, 0.1496], ["H", "1a", 0.746, 0.843, 0.416], ["H", "1a", 0.6244, 0.7974, -0.0027], ["H", "1a", 0.6983, 0.3835, 0.0649], ["H", "1a", 0.723, 0.6097, 0.645], ["H", "1a", 0.787, -0.0008, 0.6801], ["H", "1a", 0.7821, 0.1719, 0.3154], ["H", "1a", 0.9085, 0.1038, 0.9868], ["H", "1a", 0.9805, 0.5536, 0.2906], ["O", "1a", 0.0228, 0.917, 0.9026], ["O", "1a", 0.0669, 0.2282, 0.2109], ["O", "1a", 0.0988, 0.1361, 0.4938], ["O", "1a", 0.2299, 0.9106, 0.7547], ["O", "1a", 0.4807, 0.1228, 0.9092], ["O", "1a", 0.4741, 0.2017, 0.391], ["O", "1a", 0.7059, 0.7552, 0.1991], ["O", "1a", 0.9504, 0.7303, 0.0718], ["S", "1a", 0.2335, 0.0336, 0.839], ["S", "1a", 0.2296, 0.2295, 0.4166]], "relaxed_in": "r²SCAN+rVV10", "starting_structure": "a measured one from the Crystallography Open Database"}, "values": {"electron_mass_mₑ": 4.8, "electron_masses_by_direction_mₑ": {"along a": 1.7, "at 7° from the normal to the ac plane": 32, "normal to the ab plane": "over 50"}, "electron_density_of_states_mass_mₑ": 5.4, "effective_density_of_conduction_states_at_300_K_per_cm3": 3.2e+20, "conduction_bottom_at": "zone-boundary point k = (0.5, −0.5, 0)", "distance_to_the_next_conduction_band_eV": 0.43, "hole_mass_mₑ": 10, "hole_masses_by_direction_mₑ": {"at 3° from a": 3.8, "at 8° from the normal to the ac plane": 34, "normal to the ab plane": "over 50"}, "hole_density_of_states_mass_mₑ": 7.9, "effective_density_of_valence_states_at_300_K_per_cm3": 5.6e+20, "valence_top_at": "zone-boundary point k = (0.5, 0, −0.5)", "distance_to_the_next_valence_band_eV": 0.08}, "ground_state": {"method": "r²SCAN+rVV10", "program": "dft", "energy_above_hull_meV_per_atom": 245, "magnetic_order": "none"}, "notes_on_the_results": {"notes": ["Electrons, whose edge lies at the zone-boundary point k = (0.5, −0.5, 0): 1.67 mₑ along a, 32.4 at 7° from the normal to the ac plane and 680 normal to the ab plane, with a harmonic mean of 4.75. Their density-of-states mass, with all bands and valleys, is 5.40 mₑ. At the edge's own wavevector, the next band lies 0.49 eV higher. Among the states within 0.1 eV of the edge, that vertical distance falls to about 0.43 eV.", "Holes, whose edge lies at the zone-boundary point k = (0.5, 0, −0.5): 3.83 mₑ at 3° from a, 33.5 at 8° from the normal to the ac plane and 1600 normal to the ab plane, with a harmonic mean of 10.3. Their density-of-states mass, with all bands and valleys, is 7.93 mₑ. At the edge's own wavevector, the next band lies 0.17 eV lower. Among the states within 0.1 eV of the edge, that vertical distance falls to about 0.08 eV.", "HSE06 puts the valence top at zone-boundary point k = (0.5, 0, 0), so the holes' masses may differ from these.", "The remaining notes are on the crystal's structure and ground state.", "Its volume ends 8% smaller than in the measured structure from which it began. The calculation leaves out thermal and zero-point expansion."], "on_the_method": {"known_error": "We have no test on crystals of molecules or on bands as narrow as its electrons' and holes', whose masses depend strongly on the functional, and whose real carriers often hop as small polarons."}}, "run_times": {"this_property": ["r²SCAN+rVV10 single point with band energies, 5 runs (55 atoms, 24 k-points): from 11 s (bands at 1 k-point) to 81 s (bands at 58 k-points) on 16 vCPUs, summing to 4.4 min.", "BoltzTraP2, band interpolation and Boltzmann transport (55 atoms, 6 bands, 213 irreducible k-points): 4 s on 4 vCPUs (AMD EPYC).", "Together these used 71 vCPU-minutes."]}}